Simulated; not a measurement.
{"formula": "AgIn5Te4Se4", "space_group": "P-42m", "property": "Bader charges", "method": {"name": "r²SCAN+rVV10, with Bader's analysis of the density", "program": "our DFT code", "known_error": "In our tests on over 100 crystals, our DFT code's and VASP's mean charges of an element differed by 0.01 e in the median, and by about 0.3 e at most, in perchlorates, where our DFT code's match a calculation with all the electrons."}, "notes": ["Sites are numbered by element in the order of the structure's list, and are given only where an element's atoms differ by 0.05 e or more.", "A Bader charge is not an oxidation state: in a salt it's usually smaller, and in an alloy it also counts how the atoms share the space.", "Our own script averages the atoms' charges, and gives any maximum of the density on a bond between two like atoms of a non-metal or metalloid to those atoms.", "The values leave out spin–orbit coupling.", "The remaining notes are on the crystal's structure and ground state.", "r²SCAN+rVV10 puts Cu's and Ag's filled d levels too high, so such a compound's gap is typically 0.6 to 1.1 eV too narrow, and can close."], "structure": {"cell": {"a": 6.08, "c": 11.983}, "sites": [["Ag", "1a", 0, 0, 0], ["In", "1b", 0.5, 0.5, 0.5], ["In", "4m", 0, 0.5, 0.2634], ["Te", "4n", 0.2735, 0.2735, 0.1215], ["Se", "4n", 0.2318, 0.2318, 0.6023]], "relaxed_in": "r²SCAN+rVV10", "starting_structure": "a calculated one, made by putting other elements into a structure from the Materials Project or the Crystallography Open Database and relaxing it with the learned potential PET-OMat"}, "values": {"mean_charges_e": {"Ag": 0.1, "In": 0.97, "Te": -0.47, "Se": -0.77}, "charges_of_unlike_sites_e": {"In1": 1.11, "In2": 0.94}, "mean_basin_volumes_Å3": {"Ag": 25.0, "In": 22.7, "Te": 41.1, "Se": 35.0}}, "ground_state": {"method": "r²SCAN+rVV10", "program": "our DFT code", "energy_above_hull_meV_per_atom": 11, "magnetic_order": "none"}, "run_times": {"this_property": ["Our DFT code, r²SCAN+rVV10 single point with Bader charges (14 atoms, 100 k-points): 56 s on 4 vCPUs (AMD EPYC)."]}}